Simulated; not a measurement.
{"formula": "Sr10Al2ClF25", "space_group": "Fd-3m", "property": "band gap under pressure", "method": {"name": "r²SCAN, from cells of slightly less and more volume with the shape and atoms relaxed, at 0 K", "program": "dft", "known_error": "In our tests of r²SCAN on nine mostly stiff crystals without moments, the gap's dE/d ln V was on average 1.0 eV from the measured one and its dE/dP 7 meV per GPa, though a soft crystal's error per GPa can be many times that."}, "notes": ["The remaining notes are on the crystal's structure and ground state.", "The gap of a halide in r²SCAN is typically 25 to 35% too narrow, by our tests."], "structure": {"origin_choice": 2, "cell": {"a": 16.38}, "sites": [["Sr", "32e", 0.2104, 0.2104, 0.2104], ["Sr", "48f", 0.4303, 0.125, 0.125], ["Al", "16c", 0, 0, 0], ["Cl", "8b", 0.375, 0.375, 0.375], ["F", "8a", 0.125, 0.125, 0.125], ["F", "96g", 0.0219, 0.0219, 0.3573], ["F", "96g", 0.0723, 0.0723, 0.9625]], "relaxed_in": "r²SCAN", "starting_structure": "a measured one from the Crystallography Open Database"}, "values": {"gap_slope_with_pressure_meV_per_GPa": 96.6, "gap_slope_with_log_volume_eV": -7.26, "least_direct_gap_slope_with_log_volume_eV": -7.25, "hydrostatic_bulk_modulus_GPa": 75.1}, "ground_state": {"method": "r²SCAN", "program": "dft", "energy_above_hull_meV_per_atom": 0, "band_gap_eV": 7.41, "magnetic_order": "none"}, "notes_on_the_results": {"notes": ["With 2% less and more volume (steps of 0.02 in ln V), and the shape and atoms relaxed, the pressure changes by +1.58 and −1.43 GPa, which is a bulk modulus of 75.1 GPa.", "The r²SCAN gap changes by +146 meV when squeezed and by −145 meV when stretched, so dE/d ln V is −7.26 eV and dE/dP is 96.6 meV per GPa.", "The gap stays direct, so the least direct gap has nearly the same slope."]}, "run_times": {"this_property": ["r²SCAN relaxation in a fixed cell, 3 runs (76 atoms, 4×4×4 k-mesh): from 14 s (1 step) to 84 s (4 steps) on 16 vCPUs, summing to 2.3 min.", "r²SCAN single point with band energies, 3 runs (76 atoms, 2×2×2 k-mesh, bands at 6 k-points): 10 to 34 s each on 16 vCPUs, summing to 67 s.", "Together these used 55 vCPU-minutes."]}}